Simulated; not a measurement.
{"formula": "SrRh4Si4", "space_group": "P4_2/nmc", "property": "electric field gradients and quadrupole couplings", "method": {"name": "r²SCAN", "program": "dft", "known_error": "In our tests on 74 crystals, 83 quadrupole couplings of various elements lay typically 10% from the measured ones, and within 25% four times in five, though small ones can be far off."}, "notes": ["The gradients are for atoms at rest. Vzz is the tensor's principal value of largest size. A coupling is the size of eQVzz/h, for the isotope's tabulated quadrupole moment Q (Stone, IAEA, INDC(NDS)-0833, 2021)."], "caution": "Some of these results are doubtful; see the notes after them.", "structure": {"origin_choice": 2, "cell": {"a": 5.947, "c": 8.081}, "sites": [["Sr", "2a", 0.75, 0.25, 0.75], ["Rh", "8g", 0.25, 0.0109, 0.6227], ["Si", "8g", 0.25, 0.0502, 0.9206]], "relaxed_in": "r²SCAN", "starting_structure": "a calculated one from the Alexandria database"}, "values": {"sites": {"Sr": {"Vzz_1e21_V_per_m2": -2.78, "asymmetry": 0.0, "Vzz_axis": "along c", "isotope": "87Sr", "quadrupole_coupling_size_MHz": 20.5, "highest_NQR_line_MHz": 3.41}, "Rh": {"Vzz_1e21_V_per_m2": -3.22, "asymmetry": 0.75}, "Si": {"Vzz_1e21_V_per_m2": -2.95, "asymmetry": 0.35}}}, "ground_state": {"method": "r²SCAN", "program": "dft", "energy_above_hull_meV_per_atom": 96, "magnetic_order": "none"}, "notes_on_the_results": {"notes": ["At Rh and Si, a coarser mesh of k-points may change the gradient by up to a quarter, or by 0.04 × 10²¹ V/m² where it is small."]}, "run_times": {"this_property": ["r²SCAN single point with electric field gradients (18 atoms, 640 k-points): 18 s on 16 vCPUs (Intel Xeon).", "r²SCAN single point with electric field gradients (18 atoms, 294 k-points): 24 s on 4 vCPUs (Intel Xeon).", "Together these used 6.4 vCPU-minutes."]}}